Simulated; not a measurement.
{"guest": "N", "face": "ScSi(010)", "about": "N in place of Sc, from the face inwards. That bears on whether it gathers at the face of a growing film of ScSi, or is buried in it. The face was cut from the crystal with a = 3.98, b = 9.87, c = 3.66 Å, with Sc outermost.", "method": "Plane-wave PAW DFT in VASP 6.6.1, with its usual datasets at 450 eV. rev-vdW-DF2 made the structures, from the proposals of the learned potential PET-MAD. RPBE, BEEF-vdW and r²SCAN+rVV10 are single points on those, with all lengths scaled to each one's own lattice. The face is an ideal one, in a small cell with no other defect, and energies are electronic unless they say otherwise. The slab is Sc24Si24, 12.5 Å thick with its lowest 16 atoms held, in a cell of 0.58 nm² by 26.1 Å. Its k-mesh is 3×3 for structures and 4×4 shifted for energies, which are extrapolated from a Gaussian smearing of 0.2 eV, and have a dipole correction. The slab's runs have no spin, and each state was tested for a magnet from one start in rev-vdW-DF2. Against rev-vdW-DF2's, lengths are +1.2% in RPBE, +0.1% in BEEF-vdW, +0.2% in r²SCAN+rVV10. The guest is counted from NH3 less 3/2 H2, in the gas, and the atom that it replaces from solid Sc, which needn't be in equilibrium with this compound.", "search": "One Sc atom was replaced in each of 3 of its planes. At each site, PET-MAD relaxed 32 starts up to 1.5 Å off the site, and DFT the lowest one or two that stayed within 2.4 Å of it and left the other atoms on theirs. Any structure in which whole planes of the film had slid was set aside, even if lower, since these values are for the unfaulted film. The guest may be lower between the atoms, on top of the face, or where a neighbour has filled the site, none of which is sought here, and nor is any barrier.", "known_errors": ["Our check against measurements, mostly quoted ones, had only lone atoms in pure metals, with no halogen and only two on a lattice site. It added the interstitials' zero-point energies. For the deepest H's energy against the enthalpy of solution in the bulk, in 14 cases (H), rev-vdW-DF2 was off by a mean 0.11 eV (24% of their mean size), and by 21% in the changes between them, which met our mark. The first figure is 42% in RPBE, 52% in BEEF-vdW and 23% in r²SCAN+rVV10. For the face's state against the deepest, beside the enthalpy of segregation, in 15 cases (C, S, Si and H), rev-vdW-DF2 was off by a mean 0.29 eV (23% of their mean size), and by 56% in the changes between them, which missed our mark. The first figure is 25% in RPBE, 25% in BEEF-vdW and 30% in r²SCAN+rVV10. Those on a lattice site were off by 0.70 eV (50%) and 0.75 eV (79%), against measurements that we had marked beforehand as weak.", "In random samples, the differences between a case's states and tops moved by a mean 0.01 eV (1% of their mean size) and at most 0.10 eV, in 174 cases, with two more k-points each way in rev-vdW-DF2. Lone atoms' formation energies then moved by a mean 0.01 eV (1% of their mean size) and at most 0.14 eV, in 171 cases. The Bader charges' grid wasn't tested.", "Our DFT code, a second code with its own datasets, differed on the energies between states and tops by a mean 0.02 eV (1% of their mean size) and at most 0.14 eV, in 122 cases, and in r²SCAN+rVV10 by a mean 0.02 eV (1% of their mean size) and at most 0.15 eV, in 122 cases. It didn't repeat the formation energies.", "On lattice sites, a larger slab moved those differences in rev-vdW-DF2 by a mean 0.11 eV (13% of their mean size) and at most 0.53 eV, in 18 cases, and the formation energies by a mean 0.09 eV (5% of their mean size) and at most 0.59 eV, in 20 cases.", "Between the atoms, a larger slab moved those differences in rev-vdW-DF2 by a mean 0.08 eV (4% of their mean size) and at most 0.37 eV, in 9 cases, and the formation energies by a mean 0.05 eV (4% of their mean size) and at most 0.20 eV, in 9 cases.", "With three times the starts, on the same potential, 1 of 119 states and 1 of 15 tops were new or over 0.05 eV lower."], "sites": [{"site_under_the_outermost_atoms_Å": 0.0, "the_guest_lies": "beside or over the vacancy, rather than in it", "formation_energy_eV": {"rev-vdW-DF2": 2.16, "RPBE": 2.52, "BEEF-vdW": 2.32, "r²SCAN+rVV10": 2.43, "range": "0.36 eV, 15% of their mean size", "signs": "agree"}, "energy_over_that_at_4.8_Å_eV": {"rev-vdW-DF2": -1.42, "RPBE": -1.36, "BEEF-vdW": -1.44, "r²SCAN+rVV10": -1.42, "range": "0.08 eV, 6% of their mean size", "signs": "agree"}, "in_rev-vdW-DF2": {"move_off_the_site_Å": 1.87, "height_over_the_clean_face's_outermost_atoms_Å": -0.26, "nearest_neighbours_Å": {"Si": [1.82, 1.82], "Sc": [2.05, 2.29]}, "bader_charge_e": -2.01, "largest_move_of_a_film_atom_Å": 0.23, "it_and_its_neighbours_Å": "N 0.00 0.00 -0.26; Si 1.82 -0.13 -0.34; Si -1.82 -0.13 -0.35; Sc 0.00 2.03 0.05; Sc 0.00 -0.02 -2.54"}}, {"site_under_the_outermost_atoms_Å": 2.6, "the_guest_lies": "beside or over the vacancy, rather than in it", "formation_energy_eV": {"rev-vdW-DF2": 3.29, "RPBE": 3.62, "BEEF-vdW": 3.47, "r²SCAN+rVV10": 3.54, "range": "0.33 eV, 9% of their mean size", "signs": "agree"}, "energy_over_that_at_4.8_Å_eV": {"rev-vdW-DF2": -0.29, "RPBE": -0.27, "BEEF-vdW": -0.29, "r²SCAN+rVV10": -0.32, "range": "0.05 eV, 17% of their mean size", "signs": "agree"}, "in_rev-vdW-DF2": {"move_off_the_site_Å": 2.05, "height_over_the_clean_face's_outermost_atoms_Å": -3.13, "nearest_neighbours_Å": {"Si": [1.92, 1.93], "Sc": [2.12, 2.29, 2.29]}, "bader_charge_e": -1.94, "largest_move_of_a_film_atom_Å": 0.28, "it_and_its_neighbours_Å": "N 0.00 0.00 -3.13; Si -0.11 -1.58 -2.04; Si -0.11 1.58 -2.04; Sc 2.07 0.00 -2.65; Sc -0.02 1.64 -4.72; Sc -0.02 -1.65 -4.72"}}, {"site_under_the_outermost_atoms_Å": 4.8, "the_guest_lies": "beside or over the vacancy, rather than in it", "formation_energy_eV": {"rev-vdW-DF2": 3.58, "RPBE": 3.88, "BEEF-vdW": 3.76, "r²SCAN+rVV10": 3.85, "range": "0.30 eV, 8% of their mean size", "signs": "agree"}, "in_rev-vdW-DF2": {"move_off_the_site_Å": 2.2, "height_over_the_clean_face's_outermost_atoms_Å": -4.09, "nearest_neighbours_Å": {"Si": [1.85], "Sc": [2.08, 2.13, 2.18]}, "bader_charge_e": -1.76, "largest_move_of_a_film_atom_Å": 0.44, "it_and_its_neighbours_Å": "N 0.00 0.00 -4.09; Si -0.20 -1.35 -5.33; Sc 1.94 0.27 -4.78; Sc -0.10 -1.54 -2.63; Sc -0.15 1.74 -2.79"}}], "doubts": ["Some of these results are doubtful; see the notes after them."], "notes_on_the_results": {"doubts": ["The state at 0.0 Å isn't the lowest that was found. A structure with the guest over 2.4 Å from the site lies 0.60 eV lower, in rev-vdW-DF2 on the structures' mesh, and such structures weren't sought for themselves.", "The state at 4.8 Å may be a magnet, as its test with spin gave no usable energy.", "The state at 4.8 Å isn't the lowest that was found. A structure with the guest over 2.4 Å from the site lies 0.23 eV lower, in rev-vdW-DF2 on the structures' mesh, and such structures weren't sought for themselves."]}, "run_times": ["rev-vdW-DF2 single points on a crystal at several volumes in VASP, 2 runs (2 to 4 atoms): 442 to 665 s each on 16 vCPUs (AMD EPYC).", "RPBE single points on a crystal at several volumes in VASP, 2 runs (2 to 4 atoms): 56 to 237 s each on 16 vCPUs (AMD EPYC).", "BEEF-vdW single points on a crystal at several volumes in VASP, 2 runs (2 to 4 atoms): 589 to 801 s each on 16 vCPUs (AMD EPYC, Intel Xeon).", "r²SCAN+rVV10 single points on a crystal at several volumes in VASP, 2 runs (2 to 4 atoms): 231 to 716 s each on 16 vCPUs (AMD EPYC, Intel Xeon).", "a search with the learned potential PET-MAD, 4 runs (48 atoms): 39 to 91 s each on 16 vCPUs (AMD EPYC, Intel Xeon).", "rev-vdW-DF2 relaxation of a slab in VASP, with the learned potential PET-MAD choosing the steps, 9 runs (48 atoms): 412 to 681 s each on 16 vCPUs (AMD EPYC, Intel Xeon).", "rev-vdW-DF2 single point on a slab in VASP, with Bader's charges by critic2, 5 runs (48 atoms): 338 to 560 s each on 16 vCPUs (AMD EPYC, Intel Xeon).", "RPBE, BEEF-vdW and r²SCAN+rVV10 single points on a slab in VASP, 4 runs (48 atoms): 854 to 2,093 s each on 16 vCPUs (AMD EPYC, Intel Xeon).", "rev-vdW-DF2 test for spin in VASP, 4 runs (48 atoms): 1,075 to 7,057 s each on 16 vCPUs (AMD EPYC, Intel Xeon).", "rev-vdW-DF2 relaxation of a molecule, and its single points in four functionals, in VASP, 2 runs (2 to 4 atoms): 132 to 197 s each on 16 vCPUs (AMD EPYC, Intel Xeon)."]}